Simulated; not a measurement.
{"formula": "C9H6EuN3O7", "space_group": "P-1", "property": "electric field gradients and quadrupole couplings", "method": {"name": "r²SCAN+rVV10", "program": "dft", "known_error": "In our tests on 74 crystals, none a known magnet or with a U, 83 quadrupole couplings lay typically 10% from the measured ones, but small ones can be far off, and in four salts with nearly degenerate d orbitals Fe's Mössbauer splittings were mostly 1.6 to 3 times too large."}, "notes": ["The gradients are for atoms at rest. Vzz is the tensor's principal value of largest size. A coupling is the size of eQVzz/h, for the isotope's tabulated quadrupole moment Q (Stone, IAEA, INDC(NDS)-0833, 2021). A site's number counts its element's sites in the structure's order.", "Spin–orbit coupling is left out, which can move the gradients at and beside Eu. In our tests it moved some heavy elements' by next to nothing, and Bi's in Bi₂Se₃ by over half.", "The gradients are those of the magnetic state, whose order, uneven filling of the orbitals or slight distortion can give a site a gradient or an asymmetry that the structure's symmetry forbids. Where it makes a site's atoms differ, the largest is given. An NQR line leaves out the hyperfine field of that order, which would split it.", "Our tests had no ²H, and no ¹⁴N in a molecule. Where water or a CH₃, NH₃ or NH₄ group turns, a measured coupling is an average, and can be far smaller.", "The remaining notes are on the crystal's structure and ground state.", "r²SCAN puts Eu's filled 4f levels too high, which narrows the gap of a compound of divalent Eu or closes it, and its volume can be 5% too small. It also binds trivalent Eu too weakly, by about 0.6 eV for each Eu atom beyond its usual error, in our test against measurement.", "Beside the open 4f shell of trivalent Ce, Eu or Yb, the gap in r²SCAN+rVV10 usually opens at the 4f levels, and was 4 to 8 times too narrow in our tests on five oxides.", "r²SCAN+rVV10 can choose the wrong magnetic order, or give one to a crystal that really has none."], "caution": "Some of these results are doubtful; see the notes after them.", "values": {"sites": {"Eu": {"Vzz_1e21_V_per_m2": null}, "C1": {"Vzz_1e21_V_per_m2": 1.82, "asymmetry": 0.95}, "C2": {"Vzz_1e21_V_per_m2": 3.84, "asymmetry": 0.26}, "C3": {"Vzz_1e21_V_per_m2": 2.64, "asymmetry": 0.72}, "C4": {"Vzz_1e21_V_per_m2": 2.59, "asymmetry": 0.76}, "C5": {"Vzz_1e21_V_per_m2": 2.36, "asymmetry": 0.38}, "C6": {"Vzz_1e21_V_per_m2": 4.59, "asymmetry": 0.22}, "C7": {"Vzz_1e21_V_per_m2": 3.46, "asymmetry": 0.58}, "C8": {"Vzz_1e21_V_per_m2": 3.35, "asymmetry": 0.17}, "C9": {"Vzz_1e21_V_per_m2": 3.68, "asymmetry": 0.26}, "O1": {"Vzz_1e21_V_per_m2": 12.9, "asymmetry": 0.52, "isotope": "17O", "quadrupole_coupling_size_MHz": 8.0, "highest_NQR_line_MHz": 2.29}, "O2": {"Vzz_1e21_V_per_m2": -11.8, "asymmetry": 0.48, "isotope": "17O", "quadrupole_coupling_size_MHz": 7.32, "highest_NQR_line_MHz": 2.11}, "O3": {"Vzz_1e21_V_per_m2": -12.9, "asymmetry": 0.76, "isotope": "17O", "quadrupole_coupling_size_MHz": 8.01, "highest_NQR_line_MHz": 2.21}, "O4": {"Vzz_1e21_V_per_m2": -11.3, "asymmetry": 0.72, "isotope": "17O", "quadrupole_coupling_size_MHz": 6.97, "highest_NQR_line_MHz": 1.93}, "O5": {"Vzz_1e21_V_per_m2": -12.4, "asymmetry": 0.5, "isotope": "17O", "quadrupole_coupling_size_MHz": 7.69, "highest_NQR_line_MHz": 2.21}, "O6": {"Vzz_1e21_V_per_m2": -11.1, "asymmetry": 0.58, "isotope": "17O", "quadrupole_coupling_size_MHz": 6.89, "highest_NQR_line_MHz": 1.95}, "O7": {"Vzz_1e21_V_per_m2": -13.3, "asymmetry": 0.79, "isotope": "17O", "quadrupole_coupling_size_MHz": 8.24, "highest_NQR_line_MHz": 2.26}, "N1": {"Vzz_1e21_V_per_m2": -9.4, "asymmetry": 0.79, "Vzz_axis": "at 43° to its shortest bond (to C)", "isotope": "14N", "quadrupole_coupling_size_MHz": 4.65, "highest_NQR_line_MHz": 4.41}, "N2": {"Vzz_1e21_V_per_m2": 6.22, "asymmetry": 0.98, "isotope": "14N", "quadrupole_coupling_size_MHz": 3.08, "highest_NQR_line_MHz": 3.06}, "N3": {"Vzz_1e21_V_per_m2": -8.19, "asymmetry": 0.16, "Vzz_axis": "at 57° to its shortest bond (to C)", "isotope": "14N", "quadrupole_coupling_size_MHz": 4.05, "highest_NQR_line_MHz": 3.2}, "H1": {"Vzz_1e21_V_per_m2": 2.76, "asymmetry": 0.22, "isotope": "2H", "quadrupole_coupling_size_MHz": 0.19, "highest_NQR_line_MHz": 0.153}, "H2": {"Vzz_1e21_V_per_m2": 2.78, "asymmetry": 0.03, "isotope": "2H", "quadrupole_coupling_size_MHz": 0.192, "highest_NQR_line_MHz": 0.146}, "H3": {"Vzz_1e21_V_per_m2": 2.79, "asymmetry": 0.07, "isotope": "2H", "quadrupole_coupling_size_MHz": 0.193, "highest_NQR_line_MHz": 0.148}, "H4": {"Vzz_1e21_V_per_m2": 3.69, "asymmetry": 0.12, "isotope": "2H", "quadrupole_coupling_size_MHz": 0.255, "highest_NQR_line_MHz": 0.199}, "H5": {"Vzz_1e21_V_per_m2": 3.33, "asymmetry": 0.14, "isotope": "2H", "quadrupole_coupling_size_MHz": 0.23, "highest_NQR_line_MHz": 0.181}, "H6": {"Vzz_1e21_V_per_m2": 2.72, "asymmetry": 0.05, "isotope": "2H", "quadrupole_coupling_size_MHz": 0.188, "highest_NQR_line_MHz": 0.143}}}, "structure": {"cell": {"a": 7.02, "b": 7.93, "c": 10.137, "alpha": 92.49, "beta": 100.06, "gamma": 103.52}, "sites": [["Eu", "2i", 0.214, 0.2104, 0.0804], ["C", "2i", 0.0587, 0.8794, 0.2378], ["C", "2i", 0.093, 0.5507, 0.9741], ["C", "2i", 0.1507, 0.7491, 0.4884], ["C", "2i", 0.166, 0.9999, 0.3534], ["C", "2i", 0.2097, 0.9358, 0.4785], ["C", "2i", 0.3026, 0.0536, 0.5904], ["C", "2i", 0.3075, 0.281, 0.4428], ["C", "2i", 0.3503, 0.2292, 0.5726], ["C", "2i", 0.4957, 0.0424, 0.9326], ["O", "2i", 0.013, 0.9399, 0.123], ["O", "2i", 0.0752, 0.6806, 0.9118], ["O", "2i", 0.1818, 0.6767, 0.5945], ["O", "2i", 0.2478, 0.4945, 0.9989], ["O", "2i", 0.4062, 0.1614, 0.9173], ["O", "2i", 0.4215, 0.0174, 0.1523], ["O", "2i", 0.4663, 0.6008, 0.8001], ["N", "2i", -0.0059, 0.2886, 0.7511], ["N", "2i", 0.0543, 0.6542, 0.3712], ["N", "2i", 0.2179, 0.1706, 0.3352], ["H", "2i", -0.0105, 0.5246, 0.3763], ["H", "2i", 0.3365, 0.0072, 0.6884], ["H", "2i", 0.3465, 0.4177, 0.4245], ["H", "2i", 0.3759, 0.6526, 0.74], ["H", "2i", 0.3904, 0.5523, 0.8685], ["H", "2i", 0.4175, 0.3252, 0.6577]], "relaxed_in": "r²SCAN+rVV10", "starting_structure": "a measured one from the Crystallography Open Database"}, "ground_state": {"method": "r²SCAN+rVV10", "program": "dft", "energy_above_hull_meV_per_atom": 178, "magnetic_order": "ferromagnetic", "kind_of_order_is_decided_in_this_method": false}, "notes_on_the_results": {"notes": ["In 10²¹ V/m², Vzz comes out as +6.97 (asymmetry 0.48) at Eu. That isn't given as a value, since the f shell isn't half full, and this calculation can't be relied on for which of its orbitals are filled.", "By Löwdin's projections, N1's p orbital along the axis of Vzz holds 1.56 electrons, and the two across it 1.12 each on average; N2's p orbital along the axis of Vzz holds 1.08 electrons, and the two across it 1.41 each on average; N3's p orbital along the axis of Vzz holds 1.55 electrons, and the two across it 1.17 each on average. These counts move charge from anions to cations, so they compare only between sites with like neighbours, and to about 0.03 electron. In our tests such counts followed large changes of a gradient, but not always those of about 10%.", "Where the asymmetry is near 1, Vzz's sign and axis say little.", "The remaining notes are on the crystal's structure and ground state.", "Its Eu has a moment of about 6 μB, which marks it as trivalent, or nearly so. The real trivalent ion has no moment in its ground state, since its orbital moment, which is left out here, cancels its spin. r²SCAN+rVV10 also puts its one empty majority-spin 4f level at or just above the Fermi level, which closes any real gap or makes it far too narrow.", "The magnetic order is undecided, since the lowest states are too close to rank with confidence."]}, "run_times": {"this_property": ["r²SCAN+rVV10 single point with electric field gradients (52 atoms, 80 k-points, spin-polarised): 3.3 min on 16 vCPUs (AMD EPYC).", "r²SCAN+rVV10 single point (52 atoms, 80 k-points, spin-polarised): 3.1 min on 16 vCPUs (AMD EPYC).", "Together these used 1.7 vCPU-hours."]}}